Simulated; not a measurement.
{"material": "amorphous Zr₄₇Hf₂₉Y₁₉Ti₅ oxide", "nominal_atomic_percent": {"Hf": 9.98, "O": 65.58, "Ti": 1.72, "Y": 6.54, "Zr": 16.18}, "how_its_cells_were_made": "The learned potential PET-MAD-S 1.6 cooled 6 melts of about 99 atoms (starting temperature 4200 to 4500 K) at 91 to 99 K/ps, with its pressure corrected to DFT's, to 45% of their starting temperature, and then to 300 K in a few ps. VASP, in r²SCAN+rVV10 without spin, then relaxed each glass's atoms and volume at 0 K. Springs kept the hot anions from pairing. So fast a quench leaves more disorder than a real glass has, and the composition may really crystallise or unmix.", "cell": "Number 2 of 6. One cell's values scatter about the glass's.", "atoms_in_the_cell": {"Hf": 10, "O": 65, "Ti": 2, "Y": 6, "Zr": 16}, "structure": {"method": "A learned potential's quench, last relaxed in r²SCAN+rVV10 by our DFT code.", "cubic_cell_side_angstrom": 10.703, "positions_angstrom": {"Hf": [[5.28, 0.36, 2.67], [5.99, 0.51, 7.7], [5.77, 5.67, 5.71], [0.78, 4.28, 1.16], [9.11, 1.36, 7.15], [0.26, 1.27, 1.06], [6.43, 7.47, 2.12], [1.43, 3.99, 6.44], [5.01, 1.67, 10.61], [7.62, 9.98, 10.22]], "O": [[5.54, 6.99, 4.04], [1.99, 8.79, 8.26], [0.97, 2.87, 2.63], [4.76, 10.05, 6.5], [7.22, 0.99, 6.18], [10.58, 0.03, 8.21], [6.0, 2.12, 8.87], [2.08, 7.97, 5.73], [4.08, 9.88, 3.96], [9.13, 0.61, 0.36], [6.51, 3.88, 6.63], [4.38, 5.33, 7.28], [7.86, 3.39, 3.26], [9.4, 8.82, 10.67], [10.18, 5.52, 2.81], [1.6, 5.82, 7.6], [8.41, 7.6, 2.67], [8.62, 3.08, 8.39], [1.08, 2.67, 10.51], [9.99, 5.65, 0.2], [10.31, 8.12, 8.13], [0.23, 2.52, 7.29], [10.02, 0.26, 5.57], [8.73, 2.82, 5.66], [7.13, 3.06, 0.39], [3.37, 8.51, 1.23], [4.92, 6.32, 1.12], [6.85, 5.26, 9.94], [6.69, 8.28, 0.33], [2.29, 5.03, 4.92], [1.68, 10.4, 4.8], [1.46, 7.04, 2.32], [7.19, 5.51, 1.92], [7.6, 8.54, 8.57], [3.86, 7.37, 9.38], [10.6, 8.99, 2.81], [1.73, 5.37, 10.31], [7.25, 6.28, 7.17], [7.44, 8.91, 5.65], [4.95, 7.5, 6.51], [1.21, 10.66, 10.39], [6.4, 9.3, 3.09], [4.63, 1.65, 4.12], [7.1, 1.03, 3.46], [1.51, 0.48, 2.43], [7.93, 0.33, 8.5], [4.5, 3.72, 10.09], [5.56, 10.18, 9.45], [5.27, 4.19, 4.41], [7.84, 5.55, 4.9], [5.0, 2.68, 1.79], [10.41, 5.01, 5.87], [4.7, 1.91, 6.68], [2.63, 3.24, 7.9], [2.18, 0.4, 7.13], [4.05, 0.29, 1.11], [0.96, 7.86, 10.55], [9.4, 5.51, 8.43], [9.61, 3.17, 0.99], [2.73, 4.77, 1.82], [2.07, 2.38, 5.11], [10.03, 8.22, 5.52], [3.47, 1.17, 9.38], [6.62, 0.54, 0.92], [9.68, 1.0, 2.85]], "Ti": [[0.11, 9.34, 9.59], [8.4, 5.12, 3.24]], "Y": [[3.32, 3.55, 3.53], [3.42, 9.63, 10.05], [2.16, 9.19, 2.9], [6.07, 7.1, 9.16], [0.71, 6.51, 4.59], [8.79, 9.63, 3.97]], "Zr": [[5.65, 4.42, 0.9], [10.19, 7.49, 1.57], [1.58, 1.59, 8.69], [4.67, 3.47, 8.02], [6.65, 2.56, 4.89], [0.58, 1.3, 4.09], [8.06, 1.84, 1.79], [3.11, 7.19, 7.4], [5.52, 8.79, 5.02], [2.92, 6.61, 0.77], [3.47, 0.64, 5.56], [0.85, 9.52, 6.55], [8.53, 7.83, 7.0], [8.56, 4.19, 10.06], [8.59, 4.49, 6.78], [0.37, 6.35, 9.15]]}}, "density": {"method": "The volume that VASP's r²SCAN+rVV10 gave after the learned potential's quench.", "known_error": "It was 4% from the measured density (root mean square) in 45 oxide glasses and dense films.", "g_per_cm3": 6.65}, "thermal_conductivity": {"method": "Calculated by the harmonic theory of Allen and Feldman, in r²SCAN+rVV10 without spin, by our plane-wave PAW DFT code. That relaxed the cell's atoms again at its volume, to 0.003 eV/Å, and found its force constants by perturbation theory, at 500 eV and Γ. They were interpolated to 4×4×4 wavevectors, with the long-ranged forces of the Born charges. A mode's diffusivity sums its couplings to the others by the heat flux, and we gave that sum's delta function a Gaussian's standard deviation of 1.1 meV, which is four spacings of the lower half of the modes. The modes have Bose–Einstein statistics, and the structure is frozen at every temperature. Anharmonicity, the long free paths of sound waves, any electrons' heat and a film's interfaces are left out.", "known_error": "It usually reads low, and it failed its check on films. For about 55 bulk oxide glasses at room temperature, it gave a median 0.8 of the measured value, and 0.65 to 1.1 for eight in ten. About a quarter of those were measured as diffusivities, which we multiplied by our own heat capacities. For 19 oxide and nitride films the median was 0.8 too, but that range was 0.5 to 1.6, and it predicted the changes between one laboratory's films no better than assuming none. In–Zn and In–Ga–Zn oxides read 0.45 to 0.75, and no oxide of Hf or Zr could be checked. Other temperatures are nearly unchecked, and the cold values can be much lower still, as Si₃N₄'s was at 100 K.", "at_300_k_w_per_m_k": 0.987, "along_x_y_and_z_at_300_k_w_per_m_k": [0.953, 1.01, 1.0], "by_temperature_w_per_m_k": {"100 K": 0.477, "150 K": 0.672, "200 K": 0.815, "250 K": 0.916, "300 K": 0.987, "400 K": 1.07, "500 K": 1.12, "600 K": 1.15}}, "dielectric_response": {"method": "Perturbation theory in r²SCAN+rVV10 by our DFT code, on a shifted 2×2×2 mesh, with the ions' part from the harmonic modes at Γ. One soft mode can dominate that part in a cell.", "known_error": "These weren't themselves checked against measurements. In 356 oxide cells both constants were a median 2% above those of a method in VASP, whose static constant erred by about 25% against measured oxides. That one was 1.6 to 1.8 times too high for five of nine films with much La or Zr, and only 0.4 to 0.6 of the four highest measured constants, those of Nb₂O₅, SrTa₂O₆, LaLuO₃ and a bismuth borate.", "electronic_dielectric_constant": 4.57, "static_dielectric_constant": 21.1, "mean_born_charges_e": {"Hf": 4.96, "O": -2.52, "Ti": 4.64, "Y": 3.98, "Zr": 5.08}}, "run_times": ["r²SCAN+rVV10 relaxation, perturbation theory with a field and Allen–Feldman sums in our DFT code (99 atoms): 713 s on 16 vCPUs (AMD EPYC)."]}